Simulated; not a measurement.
{"formula": "C20H20I3N4O2Re", "space_group": "P-1", "property": "band gap under pressure", "method": {"name": "r²SCAN+rVV10, from cells of slightly less and more volume with the shape and atoms relaxed, at 0 K", "program": "dft", "known_error": "In our tests of r²SCAN on nine mostly stiff crystals without moments, the gap's dE/d ln V was on average 1.0 eV from the measured one and its dE/dP 7 meV per GPa, though a soft crystal's error per GPa can be many times that."}, "notes": ["Its molecules, chains or layers are only weakly bound to one another, so the modulus, and any slope per GPa, is rough.", "The slopes leave out spin–orbit coupling, which can change them."], "caution": "Some of these results are doubtful; see the notes after them.", "values": {"gap_slope_with_pressure_meV_per_GPa": -125, "gap_slope_with_log_volume_eV": 1.24, "least_direct_gap_slope_with_log_volume_eV": 0.84, "hydrostatic_bulk_modulus_GPa": 9.9}, "structure": {"cell": {"a": 7.957, "b": 8.95, "c": 9.313, "alpha": 91.8, "beta": 102.1, "gamma": 104.22}, "sites": [["N", "2i", 0.0565, 0.9366, 0.2206], ["N", "2i", 0.105, 0.8255, 0.9195], ["H", "2i", 0.0273, 0.5441, 0.2214], ["H", "2i", 0.1262, 0.3165, 0.5615], ["H", "2i", 0.138, 0.3373, 0.1237], ["H", "2i", 0.1522, 0.8231, 0.621], ["H", "2i", 0.1774, 0.2358, 0.8167], ["H", "2i", 0.2922, 0.1071, 0.2789], ["H", "2i", 0.2995, 0.5099, 0.7746], ["H", "2i", 0.3628, 0.0433, 0.5385], ["H", "2i", 0.3554, 0.9726, 0.9532], ["H", "2i", 0.4935, 0.7745, 0.8677], ["Re", "1a", 0, 0, 0], ["C", "2i", 0.0001, 0.6826, 0.8704], ["C", "2i", 0.0281, 0.2232, 0.5921], ["C", "2i", 0.0586, 0.1798, 0.7344], ["C", "2i", 0.0648, 0.5678, 0.8163], ["C", "2i", 0.1253, 0.855, 0.509], ["C", "2i", 0.2049, 0.0137, 0.3195], ["C", "2i", 0.2429, 0.976, 0.4634], ["C", "2i", 0.2435, 0.5981, 0.8133], ["C", "2i", 0.2785, 0.8556, 0.9145], ["C", "2i", 0.3519, 0.7452, 0.8637], ["O", "2i", 0.2117, 0.1316, 0.0341], ["I", "1h", 0.5, 0.5, 0.5], ["I", "2i", 0.4292, 0.6755, 0.2423]], "relaxed_in": "r²SCAN+rVV10", "starting_structure": "a measured one from the Crystallography Open Database"}, "ground_state": {"method": "r²SCAN+rVV10", "program": "dft", "energy_above_hull_meV_per_atom": 229, "band_gap_eV": 1.93, "band_gap_with_spin_orbit_eV": 1.95, "magnetic_order": "none"}, "notes_on_the_results": {"notes": ["With 2% less and more volume (steps of 0.02 in ln V), and the shape and atoms relaxed, the pressure changes by +0.21 and −0.19 GPa, which is a bulk modulus of 9.9 GPa. Each 1% of volume changes a by 0.25%, b by 0.65% and c by 0.17%, and the angles too.", "The r²SCAN+rVV10 gap changes by −24 meV when squeezed and by +25 meV when stretched, so dE/d ln V is 1.24 eV and dE/dP is −125.2 meV per GPa.", "The least direct gap changes by −16 meV when squeezed and by +18 meV when stretched, so its dE/d ln V is 0.84 eV and its dE/dP is −85.3 meV per GPa.", "A slope of under 1 eV in the volume is within the method's error, so even its sign is unsure.", "The remaining notes are on the crystal's structure and ground state.", "In our tests on crystals of molecules, so narrow a gap in r²SCAN+rVV10 was typically 25 to 40% narrower than HSE06's."]}, "run_times": {"this_property": ["r²SCAN+rVV10 relaxation in a fixed cell, 11 runs (50 atoms, 72 k-points): from 48 s (7 steps) to 2.4 min (8 steps) on 16 vCPUs, summing to 15 min.", "r²SCAN+rVV10 single point with band energies, 3 runs (50 atoms, 18 k-points, bands at 66 k-points): 24 to 27 s each on 16 vCPUs (Intel Xeon), summing to 76 s.", "Together these used 4.3 vCPU-hours."]}}